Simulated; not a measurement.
{"formula": "AlAs3O9", "space_group": "Cc", "property": "second-order optical susceptibility", "method": {"name": "r²SCAN perturbation theory to third order, for the electrons at low frequency with the ions held", "program": "The DFT code, with our own scripts for the figures over directions", "known_error": "In our tests on 17 crystals with gaps over 1.5 eV in r²SCAN, a main entry was typically 15% from the one measured with infrared light and at worst 3 times it, in NaNO₂, and small entries were far rougher."}, "notes": ["The response has local fields but no excitons, and keeps r²SCAN's own gap, which is about 3.7 eV on its k-mesh, though a mesh can miss the band edges.", "d is half of χ⁽²⁾, in Voigt's notation with x along a, y along b and z normal to both. Symmetry, and Kleinman's at low frequency, gives the entries that aren't listed, and all change sign in the inverted crystal.", "A powder's d is Kurtz and Perry's root mean square over orientations, which ignores phase matching. The largest d is a size, without its sign.", "Miller's ratio is the powder's d over the cube of the mean linear susceptibility.", "The remaining notes are on the crystal's structure and ground state.", "The gap in r²SCAN is typically 20 to 30% too narrow, by our tests."], "structure": {"cell": {"a": 13.337, "b": 6.591, "c": 9.596, "beta": 126.55}, "sites": [["Al", "4a", 0, 0.233, 0], ["As", "4a", 0.1271, 0.1036, 0.8158], ["As", "4a", 0.2391, 0.468, 0.7317], ["As", "4a", 0.3711, 0.0826, 0.681], ["O", "4a", 0.0114, 0.106, 0.8326], ["O", "4a", 0.1123, 0.038, 0.1647], ["O", "4a", 0.145, 0.3515, 0.7758], ["O", "4a", 0.1455, 0.3772, 0.0721], ["O", "4a", 0.2688, 0.2813, 0.6321], ["O", "4a", 0.2768, 0.077, 0.0062], ["O", "4a", 0.3613, 0.4411, 0.4152], ["O", "4a", 0.4064, 0.0384, 0.3544], ["O", "4a", 0.4823, 0.1678, 0.6705]], "relaxed_in": "r²SCAN", "starting_structure": "a calculated one from the Alexandria database"}, "values": {"powder_d_pm_per_V": 1.12, "largest_d_with_pump_and_harmonic_polarised_alike_pm_per_V": 1.56, "light_polarised_for_that_d": "at θ = 57° from z and φ = 96° from x", "d_pm_per_V": {"d32": -1.43, "d11": -1.32, "d33": 0.62, "d31": 0.59, "d13": 0.54, "d12": 0.04}, "refractive_indices_for_light_polarised": {"at θ = 25° from z and φ = 0° from x": 1.714, "along b": 1.726, "at θ = 65° from z and φ = 180° from x": 1.733}, "miller_ratio_pm_per_V": 0.145}, "ground_state": {"method": "r²SCAN", "program": "dft", "energy_above_hull_meV_per_atom": 29, "magnetic_order": "none"}, "run_times": {"this_property": ["r²SCAN DFPT Raman tensors and χ⁽²⁾ with their ground state (26 atoms, 18 k-points, 48-point k-mesh for the density and further k-points of its own for the field's response): 4.6 min on 16 vCPUs (Intel Xeon)."]}}